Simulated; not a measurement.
{"formula": "BaAlGeH", "space_group": "P3m1", "property": "large polarons", "method": {"name": "r²SCAN, by Fröhlich's model and Feynman's solution of it, from the band masses, the Born charges and the vibrations at Γ", "program": "dft", "known_error": "In our tests on six simple semiconductors and halides, the electrons' coupling lay within 20% of the value that follows from measurements in five (listed by Devreese, arXiv:cond-mat/0004497) and was half of it in CuCl (whose measured phonon we took from memory), and holes, edges of d or f bands and compounds of Pb, Bi or Po weren't tested."}, "notes": ["Masses are in electron masses, at the polar phonons' energy from each band edge, and α is the Fröhlich coupling. The model leaves out short-range forces, which can trap a carrier whatever its α.", "Here k is in the reciprocal vectors of the cell that is given."], "caution": "Some of these results are doubtful; see the notes after them.", "values": {"electron_frohlich_coupling": 0.364, "electron_polaron_binding_meV": 13, "electron_polaron_mass_m_e": 0.39, "hole_frohlich_coupling": 0.515, "hole_polaron_binding_meV": 19, "hole_polaron_mass_m_e": 0.84, "mean_longitudinal_polar_phonon_meV": 37}, "structure": {"cell": {"a": 4.345, "c": 5.264}, "sites": [["Ba", "1a", 0, 0, 0], ["Al", "1b", "1/3", "2/3", 0.4603], ["Ge", "1c", "2/3", "1/3", 0.5478], ["H", "1b", "1/3", "2/3", 0.1334]], "relaxed_in": "r²SCAN", "starting_structure": "a measured one, of the deuterated compound, from the Crystallography Open Database"}, "ground_state": {"method": "r²SCAN", "program": "dft", "energy_above_hull_meV_per_atom": 0, "magnetic_order": "none"}, "notes_on_the_results": {"notes": ["ε∞ is 12.33 and ε₀ is 18.0, and 1/ε∞ − 1/ε₀, as a mean over directions, is 0.0259. The longitudinal polar modes that screen most lie between 15 and 112 meV. One mean stands for them only roughly.", "Electrons, at a point near k = (0.44, 0, 0.13): the conductivity mass is 0.37, and α uses ⟨√m⟩² = 0.39. Summed over the polar modes, α is 0.36, and with a mean phonon of 36 meV the length √(ħ/2mω) is 16.6 Å. The polaron is bound by 13.0 meV, and its mass is 0.39. With the band's anisotropy, the coupling adds to the polaron's mass, to first order, as α = 0.43 would in a round band. By direction and band, the masses run from about 0.16 to 1.6 or more, so one mass stands for them only roughly. At 0.18 Å⁻¹ from this edge the band is still within 0.01 eV of it, where even the heaviest fitted mass would put it 0.08 eV away. So the band is flatter along that way than the model takes it to be, or has another valley there, and these carriers' values are rough.", "Holes, at a point near k = (0.02, 0.02, 0.5): the conductivity mass is 0.77, and α uses ⟨√m⟩² = 0.81. Summed over the polar modes, α is 0.51, and with a mean phonon of 36 meV the length √(ħ/2mω) is 11.4 Å. The polaron is bound by 18.7 meV, and its mass is 0.84.", "Each band within 0.12 eV of an edge is calculated out to 0.4 Å⁻¹ from it, and interpolated smoothly between the calculated directions. The conductivity mass is from the carriers' mean squared speed in those bands, by Boltzmann's weights. Their kT is set to two fifths of the phonons' energy, so that a parabolic band's current would be carried at that energy.", "For the coupling and the range of masses, a band is taken as a parabola in each direction, which understates α and the polaron's mass where it flattens further out. Where it doesn't reach the phonons' energy, the parabola is fitted where it comes nearest to that, and is rough. In the coupling, a split-off band counts by its Boltzmann factor at 300 K, or is left out if it's over 0.04 eV away and flat in some direction. A polaron's mass is the conductivity mass times the factor that Feynman's whole solution gives for the ellipsoid that best fits its band.", "With so narrow a calculated gap, ε∞ and a light band's mass can be far off, and the polarons' values with them.", "The remaining notes are on the crystal's structure and ground state.", "At its size, the gap in r²SCAN is typically 20 to 40% too narrow, by our tests, and can be under half the real one."]}, "run_times": {"this_property": ["r²SCAN DFPT Γ-point phonons, permittivity and Born charges with their ground state (4 atoms, 288 k-points, 972-point k-mesh for the density and further k-points of its own for the field's response): 36 s on 16 vCPUs (Intel Xeon).", "r²SCAN single point with band energies, 4 runs (4 atoms, 135 k-points): from 6 s (bands at 1 k-point) to 13 s (bands at 393 k-points) on 4 vCPUs (Intel Xeon), summing to 38 s.", "Together these used 12 vCPU-minutes."]}}